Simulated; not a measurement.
{"material": "amorphous SiO₂/largely crystalline HfO₂ with an oxide layer of 50% Ga and 50% Ta", "family": "dipole layers between amorphous silica and largely crystalline hafnia", "design": {"dopant": "Ta", "codopant": "Ga", "share": 50}, "added_cations_1e14_per_cm2": {"Ga": 3.63, "Ta": 3.63}, "method": "Learned potentials made this structure. NEP89 quenched the two films, and PET-MAD relaxed them, and then, with every mass set to 25 u, melted the middle of the stack at 5000 K, held it at 3200 K for 4.5 ps, cooled it to 1400 K in 9 ps and then to 100 K, and relaxed it. r²SCAN at 500 eV (PAW, Γ point, dipole correction) then relaxed it for up to 12 steps, towards 0.12 eV/Å. Atoms tagged 0 stayed where the potentials put them, and those tagged 2 moved as one body. The undoped stacks' and crystalline oxides' values were calculated beforehand in the DFT code, with the same PAW files. A threshold shift is the vacuum step of a blank, which is the same stack with a layer of HfO₂, less this stack's.", "check_against_measurements": "This method missed its check: for six elements, differences between mean shifts were 0.32 V off, where 0.25 was allowed and predicting no change gives 0.44. That supports a large change's direction, and not its size. The other quantities are unchecked. No measured shift was compared for Ga.", "limits": "There is no silicon channel, gate metal or fixed charge, and the layer was put at the interface by hand. The potentials have no explicit long-range electrostatics. PET-MAD's energies favour large dipoles more than r²SCAN's do, so it probably exaggerates differences between layers. The slab's free faces can set its gap. The melt's height is fixed by an assumed volume for each oxide, which the added thickness mostly repeats.", "note": "This is one small glass. Its step scatters from glass to glass by 0.6 to 1.2 V, depending on the layer, so only the mean of many is a prediction. A state's shares are as the DFT code divides it among the atoms, and another division would give other shares.", "zero_of_the_shifts": "The blank only adds HfO₂ to HfO₂, which should shift nothing, yet its vacuum step lies 0.26 ± 0.05 V from that of the stack with no layer, for an unknown cause. So the zero of these shifts is unsure by about that much, and those from the blank were mostly more negative than the measured ones.", "threshold_shift_of_all_cells_V": {"mean": 0.022, "standard_error": 0.058, "cells": 127, "mean_from_the_stack_with_no_layer": 0.29}, "r2SCAN": {"vacuum_step_hafnia_less_silica_eV": -1.262, "slab_gap_eV": 4.078, "highest_filled_state_shares": {"O": 0.95, "Si": 0.0, "Hf": 0.05, "Ta": 0.0, "Ga": 0.0}, "lowest_empty_state_shares": {"O": 0.38, "Si": 0.0, "Hf": 0.17, "Ta": 0.45, "Ga": 0.01}, "threshold_shift_V": -0.027, "largest_force_left_eV_per_angstrom": 0.119, "dopants": {"Ga": {"effective_coordination_number": 3.94, "oxygen_bond_angstrom": 1.834, "share_of_its_oxygens_on_Si": 0.53, "share_of_its_oxygens_on_Hf": 0.2}, "Ta": {"effective_coordination_number": 4.71, "oxygen_bond_angstrom": 1.915, "share_of_its_oxygens_on_Si": 0.25, "share_of_its_oxygens_on_Hf": 0.65}}, "Si_O_Si_bridges": 41, "oxygens_on_one_Si": 13, "O_O_bonds": 0}, "structure_from_the_learned_potentials": {"cell_angstrom": [10.5, 10.5, 29.0], "elements": "O O O Si O Si Si Si Si O O O Si O O Si O O Si O Si O O Si O Si O Si O Si O O O O O Si O O Si O Si O O O O O O Si O O O O O O O Si O Si Si Si Si O Si O O O O O Si O O O O Hf O Hf Hf O O O O O O O O O Hf Hf O O O Hf O Hf O O O O Hf O Hf O O O Hf O Hf Hf O O O O Hf Hf Hf O Hf Hf O Hf O O O Hf Hf Hf O O O Hf O Hf O O O O O O O O Hf O O O O Ta O Ta O O O O O O O O O Ga O Ga Ga O O Ta Ta Ga O O", "tags": "101001111001011111000011000010001111110101010010000100011110101101010100221221221222211121211122222122112111212212211112111122121221112121111222111111111111111111111111", "positions_angstrom": [[2.746, 5.037, 10.173], [8.64, 5.703, 7.485], [2.19, 9.828, 9.134], [5.654, 4.928, 6.675], [6.681, 10.021, 8.785], [5.887, 0.932, 9.086], [9.687, 3.918, 14.032], [3.615, 4.878, 11.538], [1.553, 4.782, 9.18], [6.353, 4.644, 8.122], [8.553, 8.902, 7.367], [9.263, 4.102, 12.418], [1.719, 0.686, 8.466], [7.942, 10.199, 11.679], [8.4, 7.993, 12.928], [9.374, 0.067, 10.968], [4.427, 0.973, 9.909], [10.462, 9.569, 11.565], [2.967, 1.622, 5.897], [2.766, 3.223, 5.586], [8.082, 9.222, 8.864], [2.188, 3.916, 7.955], [7.978, 8.106, 10.07], [0.641, 2.386, 10.794], [8.873, 7.211, 5.338], [7.969, 4.474, 8.332], [9.904, 9.843, 5.326], [2.728, 4.519, 6.54], [9.977, 6.361, 11.225], [0.227, 0.651, 5.867], [0.451, 7.987, 6.707], [4.494, 1.259, 5.404], [10.384, 2.493, 14.298], [9.181, 10.303, 9.383], [8.364, 4.592, 9.898], [2.743, 8.331, 9.361], [1.367, 1.806, 9.523], [4.623, 6.15, 11.592], [8.563, 2.838, 5.944], [3.692, 8.416, 12.695], [8.208, 5.837, 5.914], [6.501, 1.92, 10.298], [2.876, 1.287, 7.491], [4.496, 3.519, 11.286], [8.455, 3.114, 7.558], [5.592, 3.574, 5.81], [2.635, 4.895, 12.793], [9.53, 8.482, 6.153], [0.432, 0.506, 7.482], [6.58, 5.996, 5.867], [1.726, 0.815, 5.205], [1.828, 7.612, 10.441], [4.114, 5.325, 6.801], [0.811, 6.047, 8.494], [7.326, 1.817, 5.529], [7.598, 8.594, 11.617], [4.824, 1.318, 12.557], [5.017, 2.0, 11.091], [4.59, 7.773, 11.519], [1.43, 6.865, 7.242], [4.277, 1.4, 14.082], [1.761, 5.754, 6.09], [9.501, 4.887, 11.023], [0.334, 4.004, 10.19], [8.563, 4.352, 5.258], [9.761, 1.639, 11.137], [5.712, 1.647, 7.642], [4.236, 8.289, 10.008], [5.797, 2.002, 6.071], [6.066, 8.302, 11.858], [2.737, 7.598, 7.872], [9.898, 2.016, 5.563], [8.213, 3.026, 21.982], [9.687, 10.025, 23.366], [6.845, 8.282, 20.104], [9.689, 3.025, 23.366], [1.85, 8.275, 22.263], [1.805, 8.884, 15.859], [0.483, 4.773, 23.734], [2.963, 6.525, 21.979], [5.691, 4.824, 15.493], [5.684, 6.527, 21.785], [8.542, 1.276, 23.795], [3.291, 4.775, 23.793], [8.211, 6.528, 21.983], [4.386, 0.207, 17.729], [5.449, 3.096, 19.633], [5.692, 10.272, 16.2], [0.482, 8.276, 23.737], [8.243, 7.996, 16.174], [5.683, 10.025, 21.786], [5.389, 10.0, 19.595], [9.077, 2.992, 18.228], [0.306, 6.574, 19.631], [0.436, 3.024, 21.778], [5.731, 1.275, 23.742], [2.965, 3.025, 21.978], [8.542, 8.277, 23.795], [4.437, 3.024, 23.369], [4.321, 1.322, 19.985], [7.1, 1.276, 22.27], [3.29, 1.276, 23.792], [7.244, 1.452, 16.613], [6.829, 9.847, 18.059], [7.102, 4.776, 22.269], [1.4, 0.108, 17.935], [5.345, 6.664, 19.65], [0.355, 9.927, 19.664], [0.434, 10.024, 21.78], [6.778, 6.506, 18.211], [0.434, 6.526, 21.78], [8.543, 4.778, 23.794], [4.682, 6.502, 16.046], [7.098, 8.277, 22.272], [1.852, 4.774, 22.263], [1.645, 1.266, 20.155], [8.164, 4.848, 18.618], [2.898, 1.414, 18.515], [4.127, 6.006, 17.866], [4.434, 10.025, 23.37], [1.517, 8.273, 20.123], [6.865, 1.41, 19.856], [9.328, 6.429, 18.136], [8.116, 8.123, 18.319], [1.851, 1.276, 22.263], [9.687, 6.526, 23.366], [4.253, 4.825, 20.008], [5.731, 4.775, 23.739], [9.644, 4.758, 20.002], [4.434, 6.524, 23.369], [5.686, 3.024, 21.785], [8.214, 1.085, 18.354], [8.259, 3.798, 14.944], [6.854, 4.675, 20.148], [3.289, 8.275, 23.791], [4.344, 8.352, 19.555], [0.482, 1.276, 23.734], [7.01, 10.033, 14.623], [1.547, 6.042, 18.103], [9.637, 1.13, 19.856], [0.114, 2.952, 19.695], [2.962, 10.026, 21.979], [8.211, 10.026, 21.982], [5.73, 8.275, 23.744], [4.003, 3.138, 18.131], [2.52, 8.996, 14.121], [6.605, 3.67, 17.76], [2.771, 4.726, 18.643], [5.48, 1.999, 15.033], [4.129, 10.372, 14.722], [1.645, 4.759, 20.21], [1.57, 3.119, 18.253], [1.706, 10.496, 13.531], [1.188, 7.668, 13.346], [9.55, 8.296, 19.767], [9.884, 10.042, 15.058], [3.074, 6.686, 14.978], [0.491, 7.842, 11.607], [2.993, 2.268, 14.442], [1.423, 1.85, 13.647], [1.704, 5.927, 13.946], [0.123, 5.162, 14.456], [9.469, 9.909, 17.846], [6.69, 3.262, 15.862], [8.452, 8.943, 14.632], [0.44, 9.864, 16.542], [1.649, 2.496, 11.978], [5.342, 8.321, 16.134]]}, "structure_after_r2SCAN": {"cell_angstrom": [10.5, 10.5, 29.0], "elements": "O O O Si O Si Si Si Si O O O Si O O Si O O Si O Si O O Si O Si O Si O Si O O O O O Si O O Si O Si O O O O O O Si O O O O O O O Si O Si Si Si Si O Si O O O O O Si O O O O Hf O Hf Hf O O O O O O O O O Hf Hf O O O Hf O Hf O O O O Hf O Hf O O O Hf O Hf Hf O O O O Hf Hf Hf O Hf Hf O Hf O O O Hf Hf Hf O O O Hf O Hf O O O O O O O O Hf O O O O Ta O Ta O O O O O O O O O Ga O Ga Ga O O Ta Ta Ga O O", "tags": "101001111001011111000011000010001111110101010010000100011110101101010100221221221222211121211122222122112111212212211112111122121221112121111222111111111111111111111111", "positions_angstrom": [[2.735, 5.016, 10.176], [8.64, 5.703, 7.485], [2.201, 9.826, 9.124], [5.654, 4.928, 6.675], [6.681, 10.021, 8.785], [5.903, 0.926, 9.068], [9.874, 3.898, 13.981], [3.701, 4.863, 11.467], [1.555, 4.779, 9.172], [6.353, 4.644, 8.122], [8.553, 8.902, 7.367], [9.386, 4.09, 12.39], [1.719, 0.686, 8.466], [8.012, 10.139, 11.683], [8.552, 7.882, 12.805], [9.43, 0.042, 10.964], [4.454, 0.961, 9.893], [10.529, 9.546, 11.547], [2.967, 1.622, 5.897], [2.766, 3.223, 5.586], [8.082, 9.222, 8.864], [2.188, 3.916, 7.955], [8.019, 8.072, 10.023], [0.681, 2.381, 10.811], [8.873, 7.211, 5.338], [7.969, 4.474, 8.332], [9.904, 9.843, 5.326], [2.728, 4.519, 6.54], [10.073, 6.334, 11.146], [0.227, 0.651, 5.867], [0.451, 7.987, 6.707], [4.494, 1.259, 5.404], [10.528, 2.457, 14.252], [9.188, 10.3, 9.386], [8.383, 4.585, 9.897], [2.792, 8.343, 9.338], [1.387, 1.787, 9.54], [4.726, 6.119, 11.417], [8.563, 2.838, 5.944], [3.777, 8.356, 12.565], [8.208, 5.837, 5.914], [6.55, 1.897, 10.268], [2.876, 1.287, 7.491], [4.568, 3.511, 11.2], [8.455, 3.114, 7.558], [5.592, 3.574, 5.81], [2.828, 4.886, 12.794], [9.53, 8.482, 6.153], [0.432, 0.506, 7.482], [6.58, 5.996, 5.867], [1.726, 0.815, 5.205], [1.928, 7.606, 10.444], [4.114, 5.325, 6.801], [0.811, 6.047, 8.494], [7.326, 1.817, 5.529], [7.681, 8.532, 11.579], [4.896, 1.321, 12.51], [5.067, 1.991, 11.049], [4.691, 7.737, 11.395], [1.43, 6.865, 7.242], [4.408, 1.336, 14.05], [1.761, 5.754, 6.09], [9.556, 4.873, 10.986], [0.35, 3.971, 10.159], [8.563, 4.352, 5.258], [9.819, 1.607, 11.172], [5.712, 1.647, 7.642], [4.318, 8.313, 9.916], [5.797, 2.002, 6.071], [6.156, 8.23, 11.829], [2.737, 7.598, 7.872], [9.898, 2.016, 5.563], [8.606, 3.012, 21.75], [10.08, 10.011, 23.135], [7.225, 8.258, 19.877], [10.081, 3.012, 23.135], [2.242, 8.261, 22.032], [1.984, 8.796, 15.76], [0.875, 4.76, 23.502], [3.355, 6.511, 21.747], [5.854, 4.743, 15.297], [6.076, 6.513, 21.553], [8.934, 1.263, 23.563], [3.683, 4.762, 23.561], [8.604, 6.515, 21.751], [4.706, 0.138, 17.556], [5.805, 3.079, 19.431], [6.003, 10.231, 16.023], [0.875, 8.262, 23.505], [8.623, 8.005, 15.972], [6.075, 10.012, 21.554], [5.743, 9.971, 19.391], [9.432, 2.958, 18.009], [0.69, 6.567, 19.386], [0.829, 3.011, 21.547], [6.124, 1.261, 23.51], [3.358, 3.012, 21.746], [8.935, 8.264, 23.564], [4.829, 3.01, 23.137], [4.683, 1.314, 19.771], [7.493, 1.263, 22.039], [3.682, 1.262, 23.56], [7.516, 1.436, 16.44], [7.166, 9.818, 17.845], [7.494, 4.762, 22.037], [1.706, 0.165, 17.696], [5.732, 6.628, 19.426], [0.721, 9.916, 19.442], [0.826, 10.01, 21.548], [7.156, 6.479, 17.983], [0.827, 6.512, 21.548], [8.936, 4.764, 23.562], [4.96, 6.487, 15.826], [7.491, 8.263, 22.04], [2.244, 4.76, 22.032], [2.016, 1.251, 19.929], [8.548, 4.829, 18.383], [3.26, 1.398, 18.292], [4.491, 6.001, 17.661], [4.826, 10.011, 23.138], [1.894, 8.267, 19.876], [7.229, 1.387, 19.654], [9.702, 6.423, 17.915], [8.478, 8.101, 18.109], [2.243, 1.262, 22.031], [10.08, 6.512, 23.134], [4.624, 4.796, 19.782], [6.124, 4.761, 23.507], [10.03, 4.742, 19.754], [4.827, 6.51, 23.137], [6.079, 3.011, 21.553], [8.552, 1.075, 18.151], [8.46, 3.829, 14.888], [7.242, 4.666, 19.921], [3.682, 8.262, 23.559], [4.724, 8.312, 19.363], [0.875, 1.262, 23.502], [7.317, 10.011, 14.465], [1.907, 5.998, 17.85], [9.991, 1.111, 19.65], [0.473, 2.921, 19.468], [3.354, 10.012, 21.748], [8.603, 10.013, 21.751], [6.123, 8.262, 23.512], [4.367, 3.108, 17.895], [2.701, 8.955, 14.03], [6.919, 3.662, 17.587], [3.135, 4.701, 18.417], [5.652, 1.896, 14.966], [4.327, 10.282, 14.623], [2.032, 4.758, 19.982], [1.924, 3.108, 18.032], [1.919, 10.467, 13.421], [1.274, 7.653, 13.314], [9.926, 8.286, 19.543], [10.157, 10.115, 14.86], [3.301, 6.717, 14.849], [0.565, 7.813, 11.58], [3.118, 2.172, 14.475], [1.564, 1.797, 13.612], [1.874, 5.938, 13.904], [0.325, 5.121, 14.41], [9.788, 9.912, 17.658], [6.888, 3.216, 15.724], [8.773, 8.948, 14.436], [0.693, 9.908, 16.348], [1.711, 2.542, 11.97], [5.694, 8.266, 15.931]]}, "run_times": ["melt and quench of 2 cells with the learned potential PET-MAD, 64 runs (168 atoms): 1,980 to 5,431 s each on 4 vCPUs (AMD EPYC, Intel Xeon).", "r²SCAN relaxation, 128 runs (168 atoms): 87 to 1,129 s each on 16 vCPUs (AMD EPYC, Intel Xeon).", "HSE06 single point, 4 runs (168 atoms): 411 to 964 s each on 16 vCPUs (AMD EPYC, Intel Xeon)."]}